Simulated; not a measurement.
{"fragment": "H", "formula": "H", "covered_by": "Cl*, 10 in the cell, or 8.7 a nm²", "face": "NiSi₂(111)", "about": "Part of a network of reactions for the thermal atomic layer deposition of NiSi2 on itself. The slab was cut from the crystal at rev-vdW-DF2's lattice (a = 5.437 Å), and is 10.9 Å thick, with its lowest 50% of atoms held and Si outermost. In rev-vdW-DF2 it had the lowest surface energy of 18 endings of 9 low-index faces that aren't polar, each in its smallest cell, at chemical potentials midway between those of the film's equilibria with its two neighbouring solids. In rev-vdW-DF2's tests of this slab with Cl, CO and an adatom, a finer k-mesh than the energies' moved an energy of adsorption by up to 0.02 eV (2.5%), a wider cell (where the site was the same) by 0.009 eV (1.1%), and more held layers by 0.01 eV (1.2%), where the percentages are of those energies' mean size.", "method": "Plane-wave PAW DFT in our DFT code. rev-vdW-DF2 made the structures and vibrations, from starts that learned potentials proposed, and r²SCAN+rVV10, optB88-vdW and RPBE are single points on those structures. optB88-vdW is close kin to rev-vdW-DF2, so their agreement shows little. RPBE has no dispersion, so it binds large fragments too weakly, to the slab and to each other. A star marks what is adsorbed. Energies are electronic, with no zero-point energy unless they say so. PET-MAD ran with D3 dispersion. The slab is Ni36Si72, with its lowest 54 atoms held, in a cell of 1.15 nm² by 27.5 Å, with a dipole correction. Its k-mesh is 2×2 shifted for structures and 3×3 shifted for energies, which are extrapolated from a Gaussian smearing of 0.2 eV. Each energy had a search for lower electronic states. rev-vdW-DF2's also tested for a magnet, and the other methods have spin only where it found one. In a bond or a structure the slab's atoms are marked (s) and the layer's (l), and z is from the slab's highest atom under the layer alone. Atoms count as bonded within 1.22 times the sum of their covalent radii plus 0.1 Å, and hollows of different stacking aren't told apart. Wavenumbers are with the slab held still, so by the reduced mass the stretch of a bond to one of its atoms is too low, by up to about half where that atom is much the lighter. The layer is held still too, so the stretch of a heavy atom's bond to one of its light atoms can be several times too low. The layer's copies are spectators, and whatever the equation names is added to them. Every structure has that same count, which stay whole on the slab but are arranged anew, and its energy is taken against the layer alone, as its own search arranged it, which needn't be the lowest way. What is added can squeeze the spectators into the rest of a small cell, which can cost more than on a wide face at this coverage. Only a metal atom that is added, bare or in a complex, may bond to spectators, and not if one of its ligands is their like. Any other bond to one counts as another species, and so as another step. Whether such a layer would form, or last at a process's temperature, isn't tested here.", "the_layer_alone_in_rev-vdW-DF2": {"copies_by_their_bonds": {"Cl to 1 Si": 9, "Cl to 1 Ni and 1 Si": 1}, "it_rebuilds_the_face": "It moves atoms of the slab by up to about 1.0 Å."}, "known_errors": ["Against 9 binding energies of H, O and small molecules on Ru, Rh and Ir, derived from measurements, the mean absolute error was 0.33 eV (29% of the mean size) in rev-vdW-DF2, 0.49 (43%) in r²SCAN+rVV10, 0.33 (29%) in optB88-vdW and 0.29 (25%) in RPBE. In rev-vdW-DF2, all of them were too strong. RPBE's error is mostly that of NH₃ and two alkanes, which it binds too weakly or not at all. In rev-vdW-DF2, 7 differences between them of over 0.2 eV (0.61 on average) were 25% off, and 100% had the right sign. So rev-vdW-DF2 missed our pass mark (0.2 eV and 25%, with differences under 50% off and 85% right in sign). Trends between faces are barely tested. No measured case had a halogen, a precursor or a large ligand, or was on Mo or a compound.", "That check is of clean faces. Among spectators only two values were checked, water's binding among O on Ru and CO's barrier to burning among O on Rh (with 0.44 of a layer, against the measured 0.5), and the mean absolute error was 0.18 eV (20% of the mean size) in rev-vdW-DF2, 0.33 (37%) in r²SCAN+rVV10, 0.18 (21%) in optB88-vdW and 0.27 (30%) in RPBE. These are too few for a pass.", "A lower arrangement may exist. A fragment that is no step's reactant has seldom had such a start.", "Of 161 random states and tops on covered faces, a search twice as long from another seed found one lower by over 0.1 eV for 29 (18%), by 1.12 eV at most, and only a higher one for 25. It found one for 1 of the 2 that had none.", "In 14 random cases with no spin in the narrower cells, VASP's r²SCAN+rVV10 gave the saddles' heights over their two ends within 0.008 eV of this program's on average (1.0% of their mean size), and 0.04 eV at worst."], "search": "The learned potential PET-MAD relaxed 121 starts, and then 64 changes to the lowest. Some were set aside, as a spectator rose out of contact with the slab (6 starts); it bonded to a spectator (3 starts); one of the slab's atoms left its site (1 start). Another learned potential relaxed the lowest again. DFT relaxed 4 of the proposed structures.", "reaction": "0.5 H2(g) → H*", "its_energy_eV": {"covered": {"rev-vdW-DF2": -0.04, "r²SCAN+rVV10": -0.14, "optB88-vdW": -0.06, "RPBE": 0.06, "range": "0.20 eV, of values near zero (0.10 eV without RPBE)", "signs": "differ, but only by RPBE's"}, "clean": {"rev-vdW-DF2": -0.28, "r²SCAN+rVV10": -0.42, "optB88-vdW": -0.3, "RPBE": -0.22}}, "rise_from_the_clean_face_eV": {"rev-vdW-DF2": 0.24, "r²SCAN+rVV10": 0.28, "optB88-vdW": 0.24, "RPBE": 0.28, "range": "0.04 eV, 15% of their mean size (0.04 eV without RPBE)", "signs": "agree"}, "in_rev-vdW-DF2": {"bonded": "H to 1 Ni and 1 Si", "bonded_on_the_clean_face": "H to 1 Si", "bonds_to_the_slab_Å": {"H1–Si(s)": [1.62], "H1–Ni(s)": [1.66]}, "bader_charge_e": -0.51, "work_function_eV": {"the_layer_alone": 5.73, "with_it": 5.64}, "wavenumbers_cm-1": "623 1090 1537", "to_the_nearest_spectators_Å": ["H1–Cl(l) 2.73", "H1–Cl(l) 2.79", "H1–Cl(l) 2.92"], "structure_Å": "H1 0.00 0.00 0.06; Ni(s) -0.75 0.17 -1.41; Si(s) 1.57 -0.28 0.35; Cl(l) 1.22 -2.34 0.75; Cl(l) 1.56 0.23 2.36; Cl(l) -0.85 2.44 1.42"}, "notes_on_the_results": {"doubts": ["H*, with the layer, moves an atom of the slab by about 1.37 Å, so it doesn't simply lie on the face as that was cut."]}, "run_times": ["a search for a fragment's layers with the learned potential PET-MAD (126 atoms): 3,204 s on 16 vCPUs (AMD EPYC).", "anneals by molecular dynamics, and relaxations with a learned potential, and not DFT (118 atoms): 46 s on one shared H100.", "relaxations with a learned potential, and not DFT, 2 runs (118 to 119 atoms): 1 s each on one shared H100.", "rev-vdW-DF2 relaxation of a slab in our DFT code, 7 runs (118 to 119 atoms): 79 to 218 s each on 16 vCPUs (AMD EPYC, Intel Xeon).", "rev-vdW-DF2 single point on a slab in our DFT code, with a search for lower electronic states, 3 runs (118 to 119 atoms): 37 to 1,022 s each on 16 vCPUs (AMD EPYC, Intel Xeon).", "a search for a fragment's poses with the learned potential PET-MAD (109 atoms): 85 s on 16 vCPUs (AMD EPYC).", "a search for a fragment's poses among spectators with the learned potential PET-MAD (119 atoms): 587 s on 16 vCPUs (AMD EPYC).", "r²SCAN+rVV10 single point on a slab in our DFT code, with a search for lower electronic states, 2 runs (118 to 119 atoms): 167 to 282 s each on 16 vCPUs (AMD EPYC).", "optB88-vdW single point on a slab in our DFT code, with a search for lower electronic states, 2 runs (118 to 119 atoms): 72 to 92 s each on 16 vCPUs (AMD EPYC).", "RPBE single point on a slab in our DFT code, with a search for lower electronic states, 2 runs (118 to 119 atoms): 65 to 75 s each on 16 vCPUs (AMD EPYC, Intel Xeon).", "rev-vdW-DF2 force constants of an adsorbate by finite differences in our DFT code (119 atoms): 95 s on 16 vCPUs (AMD EPYC)."]}